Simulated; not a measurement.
{"film": "hydrogenated amorphous silicon carbide (SiC:H) with 42% H", "guest": "Ti", "charge": "0", "method": "Plane-wave PAW DFT in our DFT code, at Γ, in fixed periodic cells with one added atom of the guest. Many starts were proposed by a learned potential, and r²SCAN found every structure here, with a cutoff of 330 eV, coarse grids and a held total spin. Energies are single points at those structures, with a free spin and the program's search for lower electronic states, in r²SCAN, r²SCAN+rVV10 and PBEsol at 570 eV, and in HSE06 and DD-PBE0 at 510 eV. (The cutoffs are smooth, and the program's warnings quote their upper ends, 10% higher.) Another method may prefer another site, spin or path than r²SCAN's. DD-PBE0 is PBE0 with 1/ε∞ of exact exchange, here 0.24. A full shell with a wide gap was tested for a magnetic state only in r²SCAN. There is no spin–orbit coupling, and no thermal or zero-point term. A cell's highest filled and lowest empty Kohn–Sham levels are given where they lie at the guest, shifted for its images, which can put them outside the gap.", "cells": "The film is modelled by 5 periodic cells, with no surface, which were chosen from 12 for a low energy and a wide gap. Each was built from chosen groups, with no dangling bond, by Wooten, Winer and Weaire's bond switching on our own rough springs, at a chosen 1.95 g/cm³, so its chemistry is assumed, and a deposited film has more defects. The learned potential PET-MAD-S 1.6 then relaxed each, with or without a brief anneal, and kept whichever of 70 or more local disturbances lowered it, and r²SCAN+rVV10 relaxed it to zero stress. This record uses 3 of them.", "check_against_measurements": "This film and charge haven't been checked. In the method's main check, which it missed, singly charged ions' barriers in SiO₂ and As₂Se₃ were about a quarter too low. Six looser comparisons were from 56% too low to 31% too high, and four disputed or doubtful measurements were missed by factors of 2 to 9.", "known_errors": "Cells' barriers scatter by a median 21% of their mean. A missed chain leaves a barrier too high, and a missed site too low. Searched twice as hard from another seed, 11 barriers under 2.8 eV moved by a mean of 7% (37% at worst). Higher ones are usually too high: 11 moved by a mean of 12% (39% at worst), mostly downwards. The RPA, at r²SCAN's structures, differed from 113 full shells' barriers by a mean of 4%, and VASP's r²SCAN from 14 barriers by 1%. In cells four times as large, 9 barriers at charge +1 moved by a mean of 1.4%, and 3 other saddles weren't found again. Real films have rarer and deeper traps, and other defects, than a few small cells do.", "film_alone": {"atoms_in_a_cell": {"Si": 40, "C": 44, "H": 60}, "density_g_per_cm3": 1.98, "r²SCAN_permittivity_at_Γ_as_a_median_of_three_cells": {"static": 5.76, "optical": 4.25}, "gap_at_Γ_eV": {"r²SCAN": 3.09, "r²SCAN+rVV10": 3.06, "PBEsol": 2.67, "HSE06": 3.7, "DD-PBE0": 4.37}}, "definitions": "A cell's barrier is the highest top on the lowest chain of hops found that takes the guest from its lowest site to a site at least 10 Å away, and counts from the lowest site. The search, in r²SCAN, pulled the guest from the low sites in many directions, ran elastic bands between some of them, converged the saddles that mattered, and relaxed to both sides of each. The other methods were run only at the first site and r²SCAN's one or two highest tops, so they can miss their own highest. It's that atom's own barrier, with no field and no other defect. The charge is the whole cell's, and the barrier has no correction for its images. The film's strain energy is that of its atoms as they stand, with the guest taken away, over the untouched film. Its lasting change compares the last site with the first, each emptied and relaxed. Two of the film's atoms count as bonded up to 0.33 Å over their covalent radii's sum, unless both are Si, Ge, B or P and they share two or more N, O or C neighbours. A bond is listed as broken or made only if their distance also changes by over 0.5 Å, and a metal's contacts with metals, Si or Ge aren't listed.", "this_charge's_mean_energy_over_the_stablest_at_mid-gap_eV": {"r²SCAN": 0.0, "HSE06": 0.0}, "methods_spread_percent_of_r²SCAN's": 10, "methods_agree_on_the_cells'_order": true, "rates": {"about": "log₁₀ of the rate a second of such a move, from each method's mean barrier, with an assumed prefactor of 10¹³ a second, no field, and the film and the charge unchanged. An error of 0.2 eV is 1.5 powers of ten at 400 °C.", "100 °C": {"r²SCAN": -32.2, "r²SCAN+rVV10": -32.1, "PBEsol": -27.9, "HSE06": -32.4, "DD-PBE0": -32.5, "r²SCAN's_slowest_and_fastest_cells": [-38.8, -25.2]}, "400 °C": {"r²SCAN": -12.1, "r²SCAN+rVV10": -12.0, "PBEsol": -9.7, "HSE06": -12.2, "DD-PBE0": -12.2, "r²SCAN's_slowest_and_fastest_cells": [-15.7, -8.2]}}, "by_cell": {"cell 1": {"search": "9 paths that a learned potential proposed, 451 pulls (195 of them drawing together atoms of the film that had lost a bond) and 21 bands met 336 sites and 51 converged saddles, in 27,644 force calls, of which the last 7,590 gained little or nothing.", "r²SCAN": {"lowest_site": {"film's_bonds_changed": {"broken": {"Si–H": 1, "Si–C": 1, "C–H": 1}}, "neighbours_Å": "H 1.69, H 1.75, H 1.85, H 1.92, C 2.02, C 2.08", "cell's_moment_μB": 0, "lowest_empty_level": {"over_the_film's_valence_edge_eV": 2.38, "share_on_the_guest": 0.55}, "film's_strain_energy_eV": 8.07}, "highest_top": {"distance_from_the_lowest_site_Å": 1.5, "film's_bonds_changed_since_then": {"broken": {"Si–Si": 1, "Si–C": 2}, "made": {"Si–H": 1, "Si–C": 1, "C–H": 1}}, "neighbours_Å": "H 1.77, H 1.87, C 1.99, H 2.10, H 2.47, Si 2.57", "cell's_moment_μB": 0.0, "guest's_Hirshfeld_moment_μB": 0.47, "lowest_empty_level": {"over_the_film's_valence_edge_eV": 1.75, "share_on_the_guest": 0.51}, "film's_strain_energy_eV": 5.0}, "hops": [{"top_eV": 3.4, "top_is": "the highest point of a pull or a band, as no saddle converged", "neighbours_at_the_top_Å": "H 1.77, H 1.87, C 1.99, H 2.10, H 2.47, Si 2.57", "next_site_eV": 0.59, "neighbours_there_Å": "C 2.00, H 2.24, Si 2.42, C 2.46, Si 2.52", "guest_moves_Å": 4.5, "film's_largest_move_Å": 2.7, "lesser_sites_passed": 3}, {"top_eV": 1.94, "next_site_eV": 0.46, "guest_moves_Å": 1.9, "film's_largest_move_Å": 2.7, "lesser_sites_passed": 2}, {"top_eV": 2.68, "neighbours_at_the_top_Å": "H 1.67, H 1.90, H 1.99, C 2.07, C 2.40", "next_site_eV": 1.12, "guest_moves_Å": 1.3, "film's_largest_move_Å": 2.8, "lesser_sites_passed": 1}, {"top_eV": 2.27, "top_is": "the highest point of a pull or a band, as no saddle converged", "neighbours_at_the_top_Å": "H 1.73, C 2.04, H 2.17, H 2.21, Si 2.65", "next_site_eV": 0.69, "neighbours_there_Å": "H 1.71, C 2.08, H 2.14, C 2.21, H 2.25, Si 2.62", "guest_moves_Å": 1.1, "film's_largest_move_Å": 3.3, "lesser_sites_passed": 3}, {"top_eV": 3.34, "top_is": "the highest point of a pull or a band, as no saddle converged", "next_site_eV": 1.75, "neighbours_there_Å": "H 1.71, H 1.73, H 2.15, H 2.16, Si 2.44, Si 2.60", "guest_moves_Å": 2.5, "film's_largest_move_Å": 1.8, "lesser_sites_passed": 1}, {"top_eV": 3.01, "top_is": "the highest point of a pull or a band, as no saddle converged", "neighbours_at_the_top_Å": "H 1.74, H 2.00, H 2.02, H 2.03, C 2.04, Si 2.36, Si 2.45", "next_site_eV": 2.13, "neighbours_there_Å": "H 1.72, H 1.81, H 1.85, C 2.15, Si 2.35, C 2.46", "guest_moves_Å": 2.1, "film's_largest_move_Å": 1.8, "lesser_sites_passed": 4}], "film's_bonds_changed_at_the_end": {"broken": {"Si–H": 2, "Si–C": 1}, "made": {"Si–H": 2, "Si–C": 1, "C–H": 1}}, "lasting_change_in_the_film_eV": -1.95}}, "cell 2": {"search": "10 paths that a learned potential proposed, 354 pulls (131 of them drawing together atoms of the film that had lost a bond) and 7 bands met 257 sites and 56 converged saddles, in 23,212 force calls, of which the last 8,383 gained little or nothing.", "r²SCAN": {"first_site": {"film's_bonds_changed": {"broken": {"Si–C": 3, "Si–H": 1}, "made": {"Si–Si": 1, "Si–H": 1}}, "neighbours_Å": "C 2.06, C 2.06, H 2.17, C 2.23, Si 2.51", "cell's_moment_μB": 0, "lowest_empty_level": {"over_the_film's_valence_edge_eV": 1.68, "share_on_the_guest": 0.64}, "film's_strain_energy_eV": 5.89}, "highest_top": {"distance_from_the_lowest_site_Å": 5.3, "film's_bonds_changed_since_then": {"broken": {"Si–Si": 1, "Si–H": 4, "C–H": 1}, "made": {"Si–C": 4, "Si–H": 3}}, "neighbours_Å": "H 1.67, H 1.75, H 1.75, H 1.87, H 2.03, H 2.09, H 2.10", "cell's_moment_μB": 0.0, "highest_filled_level": {"over_the_film's_valence_edge_eV": 1.26, "share_on_the_guest": 0.41}, "lowest_empty_level": {"over_the_film's_valence_edge_eV": 2.46, "share_on_the_guest": 0.49}, "film's_strain_energy_eV": 7.2}, "hops": [{"top_eV": 3.7, "neighbours_at_the_top_Å": "H 1.76, H 1.84, C 1.97, C 2.31, Si 2.67, C 2.67, C 2.70", "next_site_eV": 0.36, "neighbours_there_Å": "H 1.72, H 1.99, C 2.12, H 2.19, C 2.20", "guest_moves_Å": 2.5, "film's_largest_move_Å": 2.9, "lesser_sites_passed": 5}, {"top_eV": 2.96, "neighbours_at_the_top_Å": "H 1.67, H 1.84, H 1.84, C 2.24, C 2.39, C 2.40, C 2.47, Si 2.60, C 2.85", "next_site_eV": 1.25, "neighbours_there_Å": "H 1.73, H 1.76, H 2.02, C 2.06, H 2.17, C 2.33", "guest_moves_Å": 2.1, "film's_largest_move_Å": 2.9, "lesser_sites_passed": 3}, {"top_eV": 3.64, "neighbours_at_the_top_Å": "H 1.69, H 1.70, H 1.70, H 1.90, H 2.24, H 2.24, H 2.38", "next_site_eV": 3.19, "neighbours_there_Å": "H 1.71, H 1.75, H 1.75, H 1.77, H 2.13, H 2.20, H 2.23", "guest_moves_Å": 2.7, "film's_largest_move_Å": 3.5, "lesser_sites_passed": 1}, {"top_eV": 3.76, "neighbours_at_the_top_Å": "H 1.68, H 1.71, H 1.71, H 1.91, H 2.05, H 2.26", "next_site_eV": 3.02, "guest_moves_Å": 2.6, "film's_largest_move_Å": 2.9, "lesser_sites_passed": 3}, {"top_eV": 3.83, "neighbours_at_the_top_Å": "H 1.67, H 1.75, H 1.75, H 1.87, H 2.03, H 2.09, H 2.10", "next_site_eV": 1.4, "neighbours_there_Å": "H 1.72, H 1.72, H 1.87, C 1.99, H 2.22, H 2.42, Si 2.52", "guest_moves_Å": 3.9, "film's_largest_move_Å": 4.2, "lesser_sites_passed": 7}, {"top_eV": 3.81, "next_site_eV": 3.06, "neighbours_there_Å": "H 1.69, H 1.74, H 1.94, H 2.04, C 2.16, H 2.27", "guest_moves_Å": 2.1, "film's_largest_move_Å": 0.9}], "film's_bonds_changed_at_the_end": {"broken": {"Si–C": 1, "Si–Si": 2, "Si–H": 4, "C–H": 2}, "made": {"Si–C": 5, "Si–H": 4}}, "lasting_change_in_the_film_eV": -0.13}}}, "doubts": ["Some of these results are doubtful; see the notes after them."], "notes_on_the_results": {"doubts": ["At the highest top in cell 1, the state in r²SCAN, r²SCAN+rVV10, HSE06 and DD-PBE0 has opposite spins on different atoms, but the structure was found without spin.", "The highest top in cell 1 is the highest point of a pull or a band, as no saddle converged, so it's rough.", "In the single step over the highest top in cell 3, one of the film's atoms moves 2.0 Å, and the guest only 0.2 Å. That may be what frees the guest, or a lower chain may avoid it."]}, "run_times": ["further relaxations at one charge, in r²SCAN at the searches' cutoff, in our DFT code, 3 runs (145 atoms): 121 to 173 s each on one H100.", "a stretch of the search for hops, in r²SCAN at the searches' cutoff, in our DFT code, 8 runs (145 atoms): 330 to 2,065 s each on one H100.", "searches for saddles and their ends with a learned potential, and not DFT, 6 runs (145 atoms): 730 to 962 s each on one shared H100.", "saddles from proposed paths, in r²SCAN at the searches' cutoff, in our DFT code, 3 runs (145 atoms): 305 to 446 s each on one H100.", "bands that could complete a lower chain, in r²SCAN at the searches' cutoff, in our DFT code, 2 runs (145 atoms): 55 to 68 s each on one H100.", "single points in r²SCAN, with the search for lower states, in our DFT code, 12 runs (144 to 145 atoms): 95 to 900 s each on 8 vCPUs (AMD EPYC 9755).", "single points in r²SCAN, then r²SCAN+rVV10, then PBEsol, with the search for lower states, in our DFT code, 9 runs (145 atoms): 155 to 551 s each on 8 vCPUs (AMD EPYC 9755).", "single points in HSE06, then DD-PBE0, with the search for lower states, in our DFT code, 9 runs (145 atoms): 26 to 47 s each on one H100.", "relaxations of the film with the guest taken out, in r²SCAN at the searches' cutoff, in our DFT code, 3 runs (144 atoms): 273 to 418 s each on 4 vCPUs (AMD EPYC 9755)."]}